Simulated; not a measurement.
{"material": "GaN with Li on 4.17% of the cation sites and Zr on 8.33% of the cation sites, stress-free", "series": ["GaN with 2 Li on cation sites and 4 X on cation sites, in a cell of 48 formula units, stress-free: the element X changes", "GaN with n Li on cation sites and 2n Zr on cation sites, in a cell of 48 formula units, stress-free: the number n changes"], "method": "Plane-wave PAW DFT in our DFT code, with static nuclei, in a neutral periodic cell of 48 formula units, Ga42Zr4Li2N48. Structures were searched with the learned potential PET-MAD, which also proposed the steps, and relaxed on r²SCAN+rVV10's forces at the k-point (¼, ¼, ¼). Values in r²SCAN, PBEsol and LDA are each relaxed again in that functional, on its own lattice, and HSE06's are single points on the r²SCAN+rVV10 structures. Energies, gaps and charges are taken on four k-points that include Γ, after a search for lower electronic states, which also tries spin in the main method, and in the others if the gap is narrow. A gap is between the last filled and the first empty level there, a defect's included. The smooth cutoff is centred at 570 eV, or 510 eV in HSE06. The cell's size and c/a are free, and it keeps its hexagonal or cubic shape. The cations are in one fixed quasi-random arrangement. Coordinations are Hoppe's effective ones, with their weighted bond lengths. The layered structure is the wurtzite's own cell, relaxed with each column's mean buckling held at zero, so it needn't be a minimum. Rock salt and zinc blende have a quasi-random arrangement of their own. Two cells' levels are lined up by the mean electrostatic potential at their N atoms. There is no vibrational, surface or interface energy.", "known_errors": ["The checks against measurements give mean differences, for r²SCAN+rVV10 unless another method is named. Our marks were set beforehand. A value's is in brackets, and changes between compositions or stresses have to be within 50% of their size, with 80% going the right way.", "The lattice constant a, against AlScN and GaScN films: 0.8% off on 13 values (mark 1%); the changes are 31% off; 9 of 9 go the right way. This met our marks.", "The ratio c/a, against AlScN, AlBN, GaScN and ZnMgO films: 0.9% off on 20 values (mark 1.5%); the changes are 33% off; 12 of 12 go the right way. This met our marks.", "The HSE06 gap, against AlScN, AlBN, AlYN and ZnMgO films: 12% off on 13 values (mark 10%); the changes are 39% off; 7 of 8 go the right way. This missed our marks.", "The dopant's share past which rock salt is lower than wurtzite, against where it first appears in films: 33% off on 4 values (mark 25%). This missed our marks. It's 49% against 35 to 40% in AlScN, 37% against 58% in ZnMgO, and 19% against 30% in AlCrN.", "Other dopants weren't checked, nor the effects of vacancies or strain.", "VASP's r²SCAN+rVV10 differs by 1% on 7 energies (of 339 meV per formula unit on average).", "In undoped crystals, on 33 energies (of 350 meV per formula unit on average), the differences from the RPA are 3% for r²SCAN+rVV10, 5% for r²SCAN, 9% for PBEsol, 6% for LDA and 4% for HSE06.", "A doped cell's stress-free phases are searched twice, the second time harder. So a lower form may remain.", "Another quasi-random arrangement of the dopants changed 36 energies between phases by 5% on average, and 27 meV per formula unit at most."], "energy_over_the_wurtzite_phase_meV_per_formula_unit": {"layered hexagonal (held flat)": {"r²SCAN+rVV10": 364.3, "r²SCAN": 371.1, "PBEsol": 342.3, "LDA": 354.4, "HSE06": 365.2, "methods_agree_on_the_sign": "yes"}, "rock salt": {"r²SCAN+rVV10": 669.2, "r²SCAN": 722.9, "PBEsol": 634.4, "LDA": 644.9, "HSE06": 727.4, "methods_agree_on_the_sign": "yes"}, "zinc blende": {"r²SCAN+rVV10": 50.1, "r²SCAN": 50.1, "PBEsol": 45.8, "LDA": 46.2, "HSE06": 56.2, "methods_agree_on_the_sign": "yes"}}, "lowest_of_these": {"r²SCAN+rVV10": "wurtzite", "r²SCAN": "wurtzite", "PBEsol": "wurtzite", "LDA": "wurtzite", "HSE06": "wurtzite"}, "changes": {"from": "GaN, stress-free", "the layered hexagonal (held flat) phase's energy over the wurtzite phase's, in meV per formula unit": {"r²SCAN+rVV10": -125.9, "r²SCAN": -124.3, "PBEsol": -125.8, "LDA": -132.6, "HSE06": -124.5, "methods_agree_on_the_sign": "yes"}, "the rock salt phase's energy over the wurtzite phase's, in meV per formula unit": {"r²SCAN+rVV10": -222.1, "r²SCAN": -224.2, "PBEsol": -226.1, "LDA": -235.7, "HSE06": -227.7, "methods_agree_on_the_sign": "yes"}, "the zinc blende phase's energy over the wurtzite phase's, in meV per formula unit": {"r²SCAN+rVV10": 36.4, "r²SCAN": 36.1, "PBEsol": 34.2, "LDA": 35.4, "HSE06": 37.3, "methods_agree_on_the_sign": "yes"}, "the wurtzite phase's gap, in eV": {"r²SCAN+rVV10": -0.43, "r²SCAN": -0.42, "PBEsol": -0.4, "LDA": -0.44, "HSE06": -0.44, "methods_agree_on_the_sign": "yes"}, "the wurtzite phase's last filled and first empty levels, in eV": {"HSE06": [0.34, -0.11]}}, "phases": {"wurtzite": {"search": "PET-MAD relaxed 51 starts, of which 51 kept this phase, and r²SCAN+rVV10 refined 2.", "r²SCAN+rVV10": {"a_A": 3.216, "c_A": 5.196, "c_over_a": 1.616, "mean_u": 0.3786, "least_and_most_buckling_of_a_column_A": [0.56, 0.69], "volume_per_cation_site_A3": 23.27, "by_element": {"Ga": {"coordination": 4.0, "bond_A": 1.948, "bader_charge_e": 1.66}, "Zr": {"coordination": 4.0, "bond_A": 2.057, "bader_charge_e": 2.31}, "Li": {"coordination": 3.9, "bond_A": 2.037, "bader_charge_e": 0.88}, "N": {"coordination": 3.9, "bond_A": 1.959, "bader_charge_e": -1.68}}}, "r²SCAN": {"a_A": 3.223, "c_A": 5.208}, "PBEsol": {"a_A": 3.22, "c_A": 5.204}, "LDA": {"a_A": 3.19, "c_A": 5.159}, "gap_eV": {"r²SCAN+rVV10": 1.94, "r²SCAN": 1.94, "PBEsol": 1.49, "LDA": 1.69, "HSE06": 2.82}}, "layered hexagonal (held flat)": {"r²SCAN+rVV10": {"a_A": 3.346, "c_A": 4.681, "c_over_a": 1.399, "mean_u": 0.5, "least_and_most_buckling_of_a_column_A": [0.0, 0.0], "volume_per_cation_site_A3": 22.7, "by_element": {"Ga": {"coordination": 3.6, "bond_A": 1.951, "bader_charge_e": 1.69}, "Zr": {"coordination": 4.4, "bond_A": 2.096, "bader_charge_e": 2.33}, "Li": {"coordination": 3.5, "bond_A": 2.026, "bader_charge_e": 0.88}, "N": {"coordination": 3.7, "bond_A": 1.965, "bader_charge_e": -1.71}}}, "r²SCAN": {"a_A": 3.346, "c_A": 4.725}, "PBEsol": {"a_A": 3.352, "c_A": 4.686}, "LDA": {"a_A": 3.323, "c_A": 4.639}, "gap_eV": {"r²SCAN+rVV10": 1.67, "r²SCAN": 1.64, "PBEsol": 1.24, "LDA": 1.45, "HSE06": 2.48}, "last_filled_and_first_empty_levels'_shifts_from_the_wurtzite_phase_eV": {"HSE06": [0.3, -0.04]}}, "rock salt": {"search": "PET-MAD relaxed 51 starts, of which 51 kept this phase, and r²SCAN+rVV10 refined 2.", "r²SCAN+rVV10": {"a_A": 4.259, "volume_per_cation_site_A3": 19.31, "by_element": {"Ga": {"coordination": 5.8, "bond_A": 2.109, "bader_charge_e": 1.74}, "Li": {"coordination": 5.9, "bond_A": 2.232, "bader_charge_e": 0.89}, "Zr": {"coordination": 5.9, "bond_A": 2.178, "bader_charge_e": 2.4}, "N": {"coordination": 5.8, "bond_A": 2.119, "bader_charge_e": -1.76}}}, "r²SCAN": {"a_A": 4.269}, "PBEsol": {"a_A": 4.267}, "LDA": {"a_A": 4.229}, "gap_eV": {"r²SCAN+rVV10": 1.6, "r²SCAN": 1.58, "PBEsol": 1.03, "LDA": 1.06, "HSE06": 2.34}, "last_filled_and_first_empty_levels'_shifts_from_the_wurtzite_phase_eV": {"HSE06": [-0.16, -0.63]}}, "zinc blende": {"search": "PET-MAD relaxed 51 starts, of which 51 kept this phase, and r²SCAN+rVV10 refined 2.", "r²SCAN+rVV10": {"a_A": 4.536, "volume_per_cation_site_A3": 23.33, "by_element": {"Ga": {"coordination": 3.9, "bond_A": 1.948, "bader_charge_e": 1.64}, "Li": {"coordination": 3.9, "bond_A": 2.044, "bader_charge_e": 0.87}, "Zr": {"coordination": 4.0, "bond_A": 2.055, "bader_charge_e": 2.28}, "N": {"coordination": 3.9, "bond_A": 1.96, "bader_charge_e": -1.66}}}, "r²SCAN": {"a_A": 4.546}, "PBEsol": {"a_A": 4.542}, "LDA": {"a_A": 4.5}, "gap_eV": {"r²SCAN+rVV10": 1.66, "r²SCAN": 1.66, "PBEsol": 1.24, "LDA": 1.41, "HSE06": 2.48}, "last_filled_and_first_empty_levels'_shifts_from_the_wurtzite_phase_eV": {"HSE06": [0.09, -0.24]}}}, "r²SCAN+rVV10_structure_of_the_wurtzite_phase": {"cell_A": [[9.647, 0.0, 0.0], [0.0, 11.14, 0.0], [0.0, 0.0, 10.393]], "fractional_positions": {"Ga": "0.9991 0.9981 0.0002; 0.1651 0.2492 0.9998; 0.0007 0.1617 0.2507; 0.1646 0.4153 0.2457; 0.9938 0.9984 0.5020; 0.1596 0.2501 0.5031; 0.9989 0.1648 0.7519; 0.1630 0.4163 0.7528; 0.0033 0.5044 0.9943; 0.1705 0.7472 0.9976; 0.0008 0.6739 0.2482; 0.1631 0.9149 0.2438; 0.9953 0.5027 0.5056; 0.1599 0.7514 0.5045; 0.0030 0.6709 0.7497; 0.1632 0.9119 0.7532; 0.3338 0.9975 0.0022; 0.5002 0.2467 0.0042; 0.3311 0.1687 0.2466; 0.5018 0.4149 0.2471; 0.5055 0.2473 0.4990; 0.3300 0.1634 0.7544; 0.3303 0.5052 0.0070; 0.4977 0.7477 0.0013; 0.3376 0.6766 0.2441; 0.5047 0.9114 0.2444; 0.5106 0.7496 0.5035; 0.5024 0.9111 0.7530; 0.6673 0.9973 0.9998; 0.8332 0.2469 0.9981; 0.6656 0.1602 0.2503; 0.6731 0.9975 0.5018; 0.8329 0.2475 0.5050; 0.6692 0.1612 0.7523; 0.8374 0.4170 0.7541; 0.6660 0.5057 0.0010; 0.8343 0.7500 0.0039; 0.8333 0.9115 0.2483; 0.6725 0.5071 0.5015; 0.8310 0.7479 0.4988; 0.6685 0.6753 0.7497; 0.8350 0.9149 0.7503", "Zr": "0.3334 0.9980 0.4947; 0.4982 0.4189 0.7501; 0.3299 0.5050 0.4843; 0.8331 0.4200 0.2466", "Li": "0.3312 0.6743 0.7512; 0.6653 0.6722 0.2486", "N": "0.9994 0.0004 0.1880; 0.1640 0.2498 0.1884; 0.9977 0.1649 0.4400; 0.1508 0.4119 0.4348; 0.9995 0.0018 0.6895; 0.1651 0.2485 0.6910; 0.9998 0.1657 0.9394; 0.1681 0.4154 0.9408; 0.0097 0.5067 0.1822; 0.1671 0.7514 0.1874; 0.9995 0.6641 0.4377; 0.1551 0.9152 0.4336; 0.0002 0.5001 0.6921; 0.1592 0.7549 0.6858; 0.0006 0.6681 0.9368; 0.1667 0.9169 0.9411; 0.3327 0.0018 0.1944; 0.5000 0.2470 0.1917; 0.3315 0.1774 0.4372; 0.5123 0.4124 0.4409; 0.3322 0.9987 0.6936; 0.5003 0.2401 0.6880; 0.3328 0.1661 0.9418; 0.4966 0.4153 0.9488; 0.3329 0.4996 0.2024; 0.4965 0.7543 0.1844; 0.3331 0.6835 0.4353; 0.5113 0.9158 0.4349; 0.3234 0.4924 0.6784; 0.5072 0.7535 0.6871; 0.3338 0.6638 0.9463; 0.5000 0.9177 0.9399; 0.6682 0.9986 0.1876; 0.8331 0.2408 0.1875; 0.6690 0.1642 0.4394; 0.8330 0.4145 0.4475; 0.6686 0.9993 0.6895; 0.8326 0.2502 0.6926; 0.6658 0.1660 0.9399; 0.8339 0.4162 0.9437; 0.6597 0.4943 0.1836; 0.8415 0.7526 0.1863; 0.6690 0.6654 0.4433; 0.8339 0.9151 0.4380; 0.6762 0.5039 0.6912; 0.8367 0.7514 0.6884; 0.6680 0.6682 0.9376; 0.8334 0.9170 0.9378"}}, "run_times": ["one phase's search with PET-MAD, and its r²SCAN+rVV10 relaxations in our DFT code, 6 runs (96 atoms): 101 to 230 s each on 8 vCPUs (AMD EPYC, Intel Xeon).", "one route's r²SCAN+rVV10 relaxations and elastic bands in our DFT code, with starts and steps from PET-MAD (96 atoms): 1,288 s on 8 vCPUs (Intel Xeon).", "r²SCAN+rVV10 single points in our DFT code, with a search for lower electronic states and Bader charges (96 atoms): 940 s on 8 vCPUs (AMD EPYC).", "the phases, bands and saddle relaxed again in r²SCAN, in our DFT code, with steps from PET-MAD (96 atoms): 887 s on 8 vCPUs (Intel Xeon).", "r²SCAN single points in our DFT code, with a search for lower electronic states (96 atoms): 447 s on 8 vCPUs (Intel Xeon).", "the phases, bands and saddle relaxed again in PBEsol, in our DFT code, with steps from PET-MAD (96 atoms): 638 s on 8 vCPUs (Intel Xeon).", "PBEsol single points in our DFT code, with a search for lower electronic states (96 atoms): 187 s on 8 vCPUs (Intel Xeon).", "the phases, bands and saddle relaxed again in LDA, in our DFT code, with steps from PET-MAD (96 atoms): 488 s on 8 vCPUs (AMD EPYC).", "LDA single points in our DFT code, with a search for lower electronic states (96 atoms): 147 s on 8 vCPUs (Intel Xeon).", "HSE06 single points in our DFT code, with a search for lower electronic states (96 atoms): 46 s on one H100."]}